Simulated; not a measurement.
{"material": "amorphous Ge₄₉As₁₁Se₃₁Te₉", "family": "selector and phase-change alloys", "design": {"base": "Ge", "second": "Te", "second_percent": 9, "third": "As", "third_percent": 11, "fourth": "Se", "fourth_percent": 31}, "nominal_atomic_percent": {"As": 11.0, "Ge": 49.0, "Se": 31.0, "Te": 9.0}, "method": "One cell of this glass, which learned potentials quenched from the melt and DFT then relaxed. One cell's values scatter about the glass's. The melts were cooled under a load, which was chosen to bring six trial glasses near their measured densities. So fast a quench leaves more disorder than a real glass has, and the composition may really crystallise or unmix. VASP then calculated the cells in r²SCAN+rVV10 at one k-point, without spin. A cell counts as relaxed if no force is over 0.15 eV/Å. A learned potential proposes how the ions follow a strain or a field, and directions in which it slides are pinned. That can leave one cell's modulus a fifth too high. The moduli are Voigt's averages, an upper bound. Neighbours are counted within 0.4 Å of the sum of their covalent radii but not across four-membered rings, and their means are over the atoms. The mean bond length averages each kind of bond's median. The formation energy is from the elements' crystals and molecules, whose runs had their own cutoff and k-meshes, with no correction. The electrons' responses are plain r²SCAN's. The spectrum is of independent electrons on a finer mesh, with the empty bands raised by HSE06's shift. Tauc's line is fitted where α is 100,000 to 400,000 per cm. The index is at 1550 nm, from that spectrum alone. The index leaves out the defects' absorption, below the Tauc gap or under 0.25 eV in r²SCAN. A nearly gapless cell's index can be a fifth from the others'.", "check_against_measurements": {"summary": "Against measurements on chalcogenide films and glasses, this method's mean error, and its root-mean-square error in a change, were: density 3% low and 4% (32 cases, and 1 with no value); Young's modulus 14% low and 20% (32 cases); index 7% high and 11% (18 cases); dielectric constant κ 4% high and 24% (8 cases, and 2 with no value); Tauc gap 22% low and 29% (27 cases). Over amorphous materials of all sorts, they were 1% high and 2% for 50 bond lengths, and 1% high and 13% for 53 coordination numbers. Between like materials the Tauc gap did no better than predicting no change. There were too few cases to judge dielectric constant κ. No formation energy or thermal conductivity was compared.", "properties": {"density": {"bar": "met", "least_change_taken_as_resolved": "10%"}, "Young's modulus": {"bar": "missed, with an error in a change of 20%, against a bar of 13% and 44% for predicting no change", "least_change_taken_as_resolved": "22%"}, "refractive index": {"bar": "missed, with an error in a change of 11%, against a bar of 3.5% and 22% for predicting no change", "least_change_taken_as_resolved": "13%"}, "mean bond length": {"bar": "missed, with an error in a change of 2.7% among films, against a bar of 2% and 22% for predicting no change", "least_change_taken_as_resolved": "4%"}, "mean coordination number": {"bar": "missed, with an error in a change of 13% (15% among films), against a bar of 10% and 69% for predicting no change", "least_change_taken_as_resolved": "17%"}}, "failed": {"Tauc gap, between like materials": "an error in a change of 29%, against a bar of 9% and 24% for predicting no change"}}, "atoms_in_the_cell": {"As": 10, "Ge": 48, "Se": 31, "Te": 9}, "density_g_per_cm3": 4.979, "youngs_modulus_gpa": 34.536, "mean_coordination": 3.143, "mean_bond_length_angstrom": 2.511, "formation_energy_ev_per_atom": -0.031, "bulk_modulus_gpa": 25.892, "shear_modulus_gpa": 13.515, "failures": [], "structure_from_the_learned_potential": {"cubic_cell_side_angstrom": 13.795, "positions_angstrom": {"As": [[10.918, 8.69, 9.198], [7.534, 8.52, 11.866], [1.74, 1.921, 1.165], [4.799, 9.902, 11.363], [5.726, 4.495, 2.504], [8.553, 11.473, 7.908], [0.265, 6.637, 9.158], [1.921, 5.777, 7.547], [5.35, 9.676, 7.197], [5.193, 6.094, 0.579]], "Ge": [[9.481, 0.88, 1.155], [2.019, 12.548, 3.052], [1.354, 8.818, 9.593], [3.045, 7.329, 13.447], [12.957, 8.761, 1.868], [0.817, 1.926, 9.177], [6.488, 9.05, 2.122], [4.364, 10.491, 4.974], [12.957, 7.973, 13.211], [12.034, 1.394, 12.403], [7.275, 7.433, 0.354], [12.113, 10.804, 9.483], [3.869, 9.049, 9.204], [9.872, 7.891, 11.354], [2.177, 1.075, 11.145], [2.778, 10.943, 12.338], [13.287, 1.788, 2.379], [3.459, 11.563, 0.934], [9.104, 8.927, 7.463], [10.31, 12.445, 9.354], [4.308, 8.555, 3.236], [3.336, 6.903, 5.033], [7.885, 13.142, 3.995], [9.33, 2.654, 2.906], [9.467, 12.549, 5.846], [6.04, 11.878, 8.072], [5.533, 4.123, 12.907], [0.42, 5.202, 5.671], [12.52, 6.837, 4.86], [8.308, 0.608, 11.368], [12.737, 8.001, 7.506], [10.119, 8.272, 4.987], [10.564, 0.992, 8.676], [1.138, 4.034, 0.01], [6.855, 5.182, 6.729], [8.743, 12.214, 1.802], [6.633, 6.718, 10.433], [3.791, 2.934, 11.532], [0.706, 9.617, 11.891], [12.797, 5.771, 11.728], [8.182, 4.847, 2.731], [10.932, 11.13, 2.866], [5.546, 12.702, 4.715], [0.902, 1.414, 5.79], [5.229, 12.151, 10.448], [11.719, 3.298, 3.671], [2.378, 3.395, 7.894], [3.235, 2.407, 5.691]], "Se": [[0.526, 0.06, 7.722], [7.739, 1.773, 4.389], [11.86, 0.289, 1.065], [8.314, 1.612, 9.219], [12.125, 5.456, 2.826], [7.223, 4.554, 11.296], [2.73, 9.213, 1.407], [9.453, 12.325, 11.564], [13.704, 0.048, 4.066], [10.428, 5.632, 11.254], [0.175, 10.291, 7.976], [0.328, 8.329, 3.916], [13.164, 11.569, 11.439], [13.098, 11.131, 1.734], [12.841, 3.186, 5.952], [11.311, 11.048, 5.343], [0.893, 0.532, 13.117], [1.86, 4.374, 11.548], [2.789, 12.561, 10.377], [5.736, 6.667, 5.124], [9.361, 2.178, 12.841], [10.928, 9.266, 12.921], [10.64, 0.828, 6.341], [5.346, 13.778, 6.868], [10.569, 8.721, 2.438], [9.066, 5.946, 0.825], [6.245, 2.701, 0.882], [2.134, 11.29, 5.151], [1.466, 6.111, 1.088], [4.367, 6.727, 9.685], [8.006, 6.776, 8.438]], "Te": [[4.166, 0.447, 3.172], [12.323, 3.817, 13.676], [6.199, 11.217, 0.723], [7.838, 9.781, 4.23], [5.865, 0.268, 12.166], [12.178, 2.876, 9.659], [2.328, 4.364, 4.03], [9.09, 5.564, 5.142], [4.646, 3.052, 9.119]]}}, "structure_relaxed_by_dft": {"cubic_cell_side_angstrom": 13.771, "positions_angstrom": {"As": [[10.74, 8.671, 9.102], [7.502, 8.446, 11.788], [1.8, 1.872, 1.087], [4.783, 9.945, 11.319], [5.837, 4.417, 2.628], [8.5, 11.479, 7.834], [0.414, 6.646, 9.264], [1.96, 5.738, 7.539], [5.381, 9.704, 7.236], [5.199, 5.986, 0.672]], "Ge": [[9.479, 0.92, 1.066], [1.864, 12.382, 3.195], [1.323, 8.908, 9.518], [3.057, 7.157, 13.472], [13.064, 8.797, 1.898], [0.799, 2.061, 9.246], [6.442, 9.02, 2.121], [4.336, 10.456, 5.025], [13.062, 7.849, 13.211], [11.978, 1.519, 12.222], [7.242, 7.385, 0.336], [11.926, 10.78, 9.497], [3.844, 9.098, 9.163], [9.858, 7.819, 11.267], [2.161, 1.086, 11.119], [2.757, 11.01, 12.296], [13.273, 1.739, 2.305], [3.482, 11.635, 0.936], [8.83, 8.867, 7.36], [10.21, 12.523, 9.276], [4.228, 8.533, 3.262], [3.334, 6.811, 5.046], [7.838, 13.079, 3.936], [9.379, 2.628, 2.867], [9.415, 12.577, 5.81], [6.053, 11.945, 8.043], [5.56, 4.019, 12.999], [0.397, 5.2, 5.687], [12.508, 6.855, 4.849], [8.282, 0.665, 11.281], [12.656, 7.796, 7.612], [10.166, 8.278, 5.04], [10.764, 1.092, 8.688], [1.155, 4.038, 0.051], [6.879, 4.975, 6.603], [8.721, 12.239, 1.725], [6.532, 6.643, 10.383], [3.835, 2.854, 11.583], [0.697, 9.643, 11.829], [12.74, 5.6, 11.494], [8.291, 4.839, 2.723], [10.874, 11.098, 2.865], [5.494, 12.662, 4.657], [0.793, 1.412, 5.842], [5.255, 12.19, 10.423], [11.757, 3.291, 3.628], [2.443, 3.349, 7.912], [3.158, 2.292, 5.699]], "Se": [[0.292, 0.174, 7.825], [7.686, 1.771, 4.284], [11.862, 0.273, 0.925], [8.342, 1.616, 9.152], [12.103, 5.458, 2.792], [7.12, 4.496, 11.275], [2.769, 9.206, 1.368], [9.34, 12.317, 11.527], [13.6, 0.032, 4.085], [10.297, 5.543, 11.084], [13.694, 10.194, 7.89], [0.41, 8.387, 3.998], [13.094, 11.569, 11.399], [13.017, 11.188, 1.693], [12.752, 3.206, 5.96], [11.273, 11.095, 5.376], [0.881, 0.484, 13.068], [2.064, 4.579, 11.681], [2.796, 12.597, 10.272], [5.747, 6.435, 4.913], [9.354, 2.253, 12.743], [10.934, 9.096, 12.902], [10.482, 0.881, 6.29], [5.295, 0.017, 6.792], [10.663, 8.66, 2.491], [9.079, 5.952, 0.793], [6.29, 2.581, 0.956], [2.165, 11.327, 5.414], [1.485, 6.067, 1.233], [4.257, 6.735, 9.666], [7.848, 6.594, 8.366]], "Te": [[4.038, 0.368, 3.107], [12.328, 3.828, 13.63], [6.199, 11.178, 0.654], [7.817, 9.754, 4.212], [5.853, 0.304, 12.169], [12.343, 3.409, 9.712], [2.312, 4.313, 4.065], [9.178, 5.521, 5.166], [4.701, 2.942, 9.128]]}}, "run_times": ["melt and quench on a learned NEP in LAMMPS, and an anneal on PET-MAD-S 1.6, 6 runs (96 to 102 atoms): 783 to 1,378 s each on 4 vCPUs (AMD EPYC, Intel Xeon).", "r²SCAN+rVV10 relaxation in VASP, 6 runs (96 to 102 atoms): 295 to 1,997 s each on 16 vCPUs (AMD EPYC, Intel Xeon).", "r²SCAN response to a field in VASP, 3 runs (96 to 102 atoms): 1,719 to 2,413 s each on 16 vCPUs (AMD EPYC, Intel Xeon).", "r²SCAN+rVV10 force constants in VASP, 3 runs (96 to 102 atoms): 546 to 722 s each on 16 vCPUs (AMD EPYC).", "r²SCAN+rVV10 elastic constants in VASP, 6 runs (96 to 102 atoms): 624 to 1,322 s each on 16 vCPUs (AMD EPYC, Intel Xeon).", "HSE06 levels in VASP, 4 runs (96 to 102 atoms): 160 to 242 s each on 16 vCPUs (AMD EPYC, Intel Xeon).", "r²SCAN optical spectrum in VASP, 4 runs (96 to 102 atoms): 360 to 828 s each on 16 vCPUs (AMD EPYC).", "r²SCAN response to a field in VASP, with no result: 113 s on 16 vCPUs (AMD EPYC)."]}